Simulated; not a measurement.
{"series": "Exchange of Cp in MCp with H2O, in the gas", "what_changes": "the central atom, M", "about": "These values are gathered from the members' own records, and the series may have further members that aren't given here. A pair of members is compared in the methods that have both. The methods disagree on it if two put it in opposite orders, each by more than any stated margin, and it's otherwise too close to tell if one is within that margin. Signs are counted likewise. A percentage is null where the mean size is within the margin. Agreement between methods doesn't show that they're right.", "quantities": [{"quantity": "the reaction's enthalpy at 298 K, in kJ/mol", "methods_and_checks": ["Single points, in Gaussian bases, on PBE0-D3(BJ) structures, with shared vibrational and spin–orbit terms. CCSD(T) is in a triple-zeta basis, with MP2's correction to quadruple zeta. A member may never have been made. The check that follows covers only the members that are marked as within it. On 30 measured exchange enthalpies (nearly all the mean, per ligand, of replacing all of a centre's halides, methyls or hydrides with HF or water), ωB97M-V is off by a mean of 5 kJ/mol (11%), and passes the marks that were set beforehand."], "members": [{"member": "LiCp", "ωB97M-V": 83.5, "PBE0-D3(BJ)": 93.1, "r²SCAN-D4": 86.8, "ωB97M(2)": 84.5, "CCSD(T)": 79.0}, {"member": "CuCp", "note": "CCSD(T) is unsure for Cu(OH), whose T1 diagnostic is 0.041.", "ωB97M-V": 71.9, "PBE0-D3(BJ)": 69.4, "r²SCAN-D4": 59.2, "ωB97M(2)": 81.0, "CCSD(T)": 90.7}, {"member": "AgCp", "ωB97M-V": 58.3, "PBE0-D3(BJ)": 74.0, "r²SCAN-D4": 70.7, "ωB97M(2)": 63.2, "CCSD(T)": 69.4}, {"member": "GaCp", "ωB97M-V": 46.2, "PBE0-D3(BJ)": 55.2, "r²SCAN-D4": 51.0, "ωB97M(2)": 51.4, "CCSD(T)": 49.2}, {"member": "InCp", "ωB97M-V": 67.1, "PBE0-D3(BJ)": 73.6, "r²SCAN-D4": 70.0, "ωB97M(2)": 73.4, "CCSD(T)": 71.4}], "agreement": {"margin": 4.0, "all methods": {"on_each_member's_sign": {"agree": 5, "disagree": 0}, "on_each_pair's_order": {"agree": 6, "disagree": 3, "too_close_to_tell": 1}}, "PBE0-D3(BJ) against ωB97M-V": {"on_each_member's_sign": {"agree": 5, "disagree": 0}, "on_each_pair's_order": {"agree": 7, "disagree": 2, "too_close_to_tell": 1}, "mean_difference": 7.66, "mean_absolute_difference_as_percent_of_the_mean_size": 13.2, "mean_absolute_difference_in_changes_between_members_as_percent_of_their_mean_size": 44.8}, "r²SCAN-D4 against ωB97M-V": {"on_each_member's_sign": {"agree": 5, "disagree": 0}, "on_each_pair's_order": {"agree": 7, "disagree": 2, "too_close_to_tell": 1}, "mean_difference": 2.14, "mean_absolute_difference_as_percent_of_the_mean_size": 11.0, "mean_absolute_difference_in_changes_between_members_as_percent_of_their_mean_size": 59.1}, "ωB97M(2) against ωB97M-V": {"on_each_member's_sign": {"agree": 5, "disagree": 0}, "on_each_pair's_order": {"agree": 9, "disagree": 0, "too_close_to_tell": 1}, "mean_difference": 5.3, "mean_absolute_difference_as_percent_of_the_mean_size": 8.1, "mean_absolute_difference_in_changes_between_members_as_percent_of_their_mean_size": 20.0}, "CCSD(T) against ωB97M-V": {"on_each_member's_sign": {"agree": 5, "disagree": 0}, "on_each_pair's_order": {"agree": 8, "disagree": 1, "too_close_to_tell": 1}, "mean_difference": 6.54, "mean_absolute_difference_as_percent_of_the_mean_size": 12.8, "mean_absolute_difference_in_changes_between_members_as_percent_of_their_mean_size": 62.0}}}, {"quantity": "the saddle point's enthalpy over the separate reactants at 298 K, in kJ/mol", "methods_and_checks": ["Single points, in Gaussian bases, on PBE0-D3(BJ) structures, with shared vibrational and spin–orbit terms. CCSD(T) is in a triple-zeta basis, with MP2's correction to quadruple zeta. A member may never have been made. The check that follows covers only the members that are marked as within it. A check on 9 measured activation energies (of β-hydride elimination from alkyls of B, Al and Ga, and of the decay of SiH4, Si2H6 and GeH4) missed its marks, as only 5 gave a saddle in PBE0. With ωB97M-V added for such saddles, 9 of the same cases give one, and ωB97M-V is off by a mean of 10 kJ/mol (6.3%), and most on Si2H6, whose saddle lies under its products. Its changes between like molecules are 83% off, and too few are clear for a verdict. Any complex of the two reactants isn't calculated here. Where a Lewis acid meets a base such as NH3 or H2O, the barrier from their complex can be higher by 100 kJ/mol or more."], "members": [{"member": "LiCp", "note": "In enthalpy the saddle lies below the separate products, so parting those takes more than this barrier.", "ωB97M-V": 41.7, "PBE0-D3(BJ)": 35.2, "r²SCAN-D4": 23.2, "ωB97M(2)": 42.5, "CCSD(T)": 38.2}, {"member": "CuCp", "note": "In enthalpy the saddle lies below the separate products, so parting those takes more than this barrier. CCSD(T) is unsure for Cu(OH), whose T1 diagnostic is 0.041.", "ωB97M-V": 14.4, "PBE0-D3(BJ)": -5.3, "r²SCAN-D4": -31.1, "ωB97M(2)": 10.3, "CCSD(T)": 12.5}, {"member": "AgCp", "note": "In enthalpy the saddle lies below the separate products, so parting those takes more than this barrier.", "ωB97M-V": 11.5, "PBE0-D3(BJ)": 17.2, "r²SCAN-D4": 4.3, "ωB97M(2)": 12.4, "CCSD(T)": 21.3}, {"member": "GaCp", "ωB97M-V": 75.3, "PBE0-D3(BJ)": 61.1, "r²SCAN-D4": 52.8, "ωB97M(2)": 79.7, "CCSD(T)": 80.1}, {"member": "InCp", "ωB97M-V": 69.0, "PBE0-D3(BJ)": 55.7, "r²SCAN-D4": 45.7, "ωB97M(2)": 73.6, "CCSD(T)": 73.5}], "agreement": {"margin": 4.0, "all methods": {"on_each_member's_sign": {"agree": 4, "disagree": 1}, "on_each_pair's_order": {"agree": 9, "disagree": 0, "too_close_to_tell": 1}}, "PBE0-D3(BJ) against ωB97M-V": {"on_each_member's_sign": {"agree": 4, "disagree": 1}, "on_each_pair's_order": {"agree": 9, "disagree": 0, "too_close_to_tell": 1}, "mean_difference": -9.6, "mean_absolute_difference_as_percent_of_the_mean_size": 28.0, "mean_absolute_difference_in_changes_between_members_as_percent_of_their_mean_size": 32.1}, "r²SCAN-D4 against ωB97M-V": {"on_each_member's_sign": {"agree": 4, "disagree": 1}, "on_each_pair's_order": {"agree": 9, "disagree": 0, "too_close_to_tell": 1}, "mean_difference": -23.4, "mean_absolute_difference_as_percent_of_the_mean_size": 55.2, "mean_absolute_difference_in_changes_between_members_as_percent_of_their_mean_size": 44.7}, "ωB97M(2) against ωB97M-V": {"on_each_member's_sign": {"agree": 5, "disagree": 0}, "on_each_pair's_order": {"agree": 9, "disagree": 0, "too_close_to_tell": 1}, "mean_difference": 1.32, "mean_absolute_difference_as_percent_of_the_mean_size": 7.0, "mean_absolute_difference_in_changes_between_members_as_percent_of_their_mean_size": 11.5}, "CCSD(T) against ωB97M-V": {"on_each_member's_sign": {"agree": 5, "disagree": 0}, "on_each_pair's_order": {"agree": 9, "disagree": 0, "too_close_to_tell": 1}, "mean_difference": 2.74, "mean_absolute_difference_as_percent_of_the_mean_size": 11.6, "mean_absolute_difference_in_changes_between_members_as_percent_of_their_mean_size": 18.3}}}]}